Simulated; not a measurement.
{"material": "amorphous C₆₀H₄₀ at 2.391 g/cm³", "nominal_atomic_percent": {"C": 60.0, "H": 40.0}, "how_its_cells_were_made": "Learned potentials (NEPs) cooled 6 melts of about 140 atoms (starting temperature 4000 K) at 8.8 to 140 K/ps, at the stated density. Of several coolings of each, the amorphous one of lowest energy was annealed by the learned potential PET-MAD. The amorphous ones were 6 from NEP89. VASP, in r²SCAN+rVV10 without spin, then relaxed each glass's atoms at 0 K. Springs hindered gas molecules from forming while it was hot. The density is an input. So fast a quench leaves far more dangling bonds than a real film has, and the composition may really crystallise or unmix.", "cell": "Number 3 of 6. One cell's values scatter about the glass's.", "atoms_in_the_cell": {"C": 84, "H": 56}, "structure": {"method": "A learned potential's quench, last relaxed in r²SCAN+rVV10 by our DFT code.", "cubic_cell_side_angstrom": 9.045, "positions_angstrom": {"C": [[5.79, 7.16, 6.51], [7.05, 2.4, 4.31], [6.6, 5.74, 2.56], [2.63, 8.33, 8.58], [3.29, 5.57, 2.68], [7.5, 0.98, 3.92], [6.28, 3.51, 2.15], [8.7, 8.09, 8.45], [8.88, 3.53, 1.19], [4.31, 3.44, 4.82], [1.56, 2.06, 8.88], [2.13, 1.61, 4.33], [5.06, 7.56, 5.21], [6.14, 1.09, 1.83], [2.59, 0.89, 3.11], [0.92, 8.06, 1.57], [8.94, 6.04, 0.59], [8.44, 1.54, 7.86], [2.52, 4.63, 8.97], [7.78, 2.67, 5.6], [2.84, 1.66, 8.16], [0.65, 3.58, 4.13], [0.4, 2.7, 7.97], [5.92, 6.2, 8.7], [0.87, 3.27, 6.6], [1.25, 0.08, 6.95], [7.67, 7.48, 7.87], [4.18, 1.5, 8.94], [5.93, 4.57, 6.44], [0.19, 2.74, 5.3], [2.07, 3.12, 3.99], [6.73, 0.06, 4.81], [8.55, 3.75, 8.8], [0.72, 1.48, 4.75], [6.01, 9.01, 8.22], [7.25, 6.05, 7.95], [2.28, 3.26, 6.33], [8.91, 0.63, 4.2], [6.72, 5.87, 6.53], [4.94, 6.71, 7.65], [2.41, 7.83, 1.86], [1.26, 7.76, 6.32], [5.8, 2.39, 1.51], [3.04, 8.6, 0.76], [1.37, 7.84, 4.88], [7.92, 5.94, 5.68], [4.08, 0.45, 0.91], [6.98, 3.56, 3.36], [2.74, 6.4, 1.6], [5.33, 5.08, 0.42], [1.88, 7.06, 8.51], [0.22, 8.26, 4.05], [0.12, 0.26, 7.85], [6.09, 2.16, 7.33], [3.53, 4.09, 8.01], [3.2, 2.78, 7.27], [8.49, 5.25, 8.45], [0.55, 7.33, 0.27], [3.64, 7.16, 5.28], [1.63, 6.74, 7.1], [2.89, 8.44, 3.15], [7.39, 0.62, 2.47], [0.51, 5.07, 4.15], [4.94, 3.86, 8.65], [7.38, 1.66, 6.69], [2.87, 3.78, 5.07], [2.61, 7.76, 4.42], [5.34, 1.21, 7.98], [7.65, 8.17, 2.22], [5.23, 4.47, 5.3], [5.18, 0.1, 1.64], [7.21, 4.91, 3.58], [6.52, 7.21, 2.44], [4.66, 2.72, 0.61], [9.02, 7.71, 2.68], [6.05, 4.81, 1.67], [6.69, 8.27, 7.11], [7.31, 0.21, 6.16], [2.65, 0.3, 7.51], [5.83, 3.54, 7.5], [2.53, 6.03, 0.33], [5.36, 7.78, 2.03], [5.24, 9.04, 4.92], [8.17, 5.4, 4.51]], "H": [[6.01, 2.22, 4.56], [4.26, 7.45, 8.04], [8.46, 7.75, 4.58], [8.96, 6.65, 2.77], [7.71, 8.15, 1.13], [2.84, 1.42, 5.14], [4.4, 5.52, 0.72], [2.49, 3.31, 3.0], [6.08, 6.96, 0.39], [0.5, 4.3, 6.55], [3.87, 3.08, 1.28], [8.77, 6.34, 6.19], [1.12, 1.18, 0.28], [4.13, 2.56, 6.78], [3.37, 0.14, 6.71], [8.27, 4.15, 1.82], [7.53, 3.4, 8.66], [4.32, 5.93, 7.29], [6.77, 0.18, 8.98], [1.18, 5.56, 4.84], [0.58, 5.49, 1.21], [8.06, 6.19, 1.19], [4.56, 7.14, 1.78], [1.54, 4.44, 8.56], [2.73, 4.85, 5.04], [4.52, 2.45, 5.21], [3.65, 4.77, 7.18], [3.34, 7.32, 6.3], [0.86, 3.76, 1.45], [0.79, 0.08, 1.41], [4.88, 0.61, 5.74], [0.16, 5.44, 7.65], [6.99, 8.11, 4.49], [3.96, 8.36, 3.07], [0.07, 3.21, 3.29], [3.61, 6.08, 5.2], [8.24, 1.12, 1.98], [8.34, 8.95, 6.06], [1.1, 0.82, 6.16], [1.84, 5.76, 6.7], [4.46, 3.36, 3.74], [4.76, 0.34, 4.02], [2.56, 5.48, 3.46], [5.54, 7.05, 4.38], [7.52, 3.64, 5.98], [3.59, 4.59, 2.34], [3.51, 1.4, 2.82], [4.17, 6.01, 3.12], [0.79, 5.39, 3.15], [7.88, 1.56, 8.79], [8.71, 2.5, 1.47], [1.82, 2.66, 0.68], [5.31, 5.29, 4.62], [5.37, 8.35, 8.76], [1.88, 1.14, 2.32], [2.58, 4.07, 0.85]]}}, "density": {"method": "It's an input.", "g_per_cm3": 2.39}, "pressure": {"method": "The static pressure at that density, in r²SCAN+rVV10 by our DFT code.", "known_error": "It was within 1.5 GPa of VASP's in 19 films. It depends on the quench, and isn't a prediction of a deposited film's stress.", "caution": "Some of these results are doubtful; see the notes after them.", "gpa": 24.4, "notes_on_the_results": {"caution": ["At this density the quenched network is strongly compressed, so the values below aren't those of a film that is free of stress."]}}, "thermal_conductivity": {"method": "Calculated by the harmonic theory of Allen and Feldman, in r²SCAN+rVV10 without spin, by our plane-wave PAW DFT code. That relaxed the cell's atoms again at its volume, to 0.003 eV/Å, and found its force constants by perturbation theory, at 500 eV and the k-point (¼, ¼, ¼). They were interpolated to 4×4×4 wavevectors. The long-ranged forces of the Born charges are left out in this cell, where the filled and empty levels at that k-point, which may be a defect's, lie within 0.5 eV, and the levels there are smeared by 0.05 eV. A mode's diffusivity sums its couplings to the others by the heat flux, and we gave that sum's delta function a Gaussian's standard deviation of 2.7 meV, which is four spacings of the lower half of the modes. The modes have Bose–Einstein statistics, and the structure is frozen at every temperature. Anharmonicity, the long free paths of sound waves, any electrons' heat and a film's interfaces are left out.", "known_error": "It failed its check, and can read far too low. For 17 films of silicon nitride, silicon and carbon at room temperature, it gave a median 0.7 of the measured value, and 0.4 to 1.0 for eight in ten. It told them apart no better than one constant does. Hydrogenated silicon came out at a third of the measured value, and a bulk diamond-like carbon at under a tenth. Three carbon films read 0.8 to 1.5 at room temperature, and 0.4 to 0.9 at 100 K.", "cautions": ["Some of these results are doubtful; see the notes after them."], "at_300_k_w_per_m_k": 1.5, "along_x_y_and_z_at_300_k_w_per_m_k": [1.45, 1.72, 1.34], "by_temperature_w_per_m_k": {"100 K": 0.418, "150 K": 0.736, "200 K": 1.03, "250 K": 1.29, "300 K": 1.5, "400 K": 1.84, "500 K": 2.08, "600 K": 2.24}, "notes_on_the_results": {"cautions": ["In this cell, halving or doubling the Gaussian changes the value at 300 K by 11%.", "In this cell, halving or doubling the Gaussian changes the value at 100 K by 33%."]}}, "run_times": ["r²SCAN+rVV10 relaxation, perturbation theory and Allen–Feldman sums in our DFT code (140 atoms): 430 s on 16 vCPUs (AMD EPYC)."]}